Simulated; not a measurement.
{"formula": "Rb2LiNiCl6", "space_group": "P-3m1", "property": "lattice thermal conductivity", "of": {"temperature_K": 600}, "method": {"name": "the phonons' Boltzmann equation with three-phonon, four-phonon and isotope scattering but none by electrons or spins, and wave-like tunnelling between branches, on forces from r²SCAN+U+rVV10", "program": "The DFT code, phono3py 4.13 and FourPhonon 1.3, with our own scripts for the force constants", "known_error": "In our tests near 300 K, some in PBEsol, crystals that were too anharmonic for this method or had imaginary modes came out at 0.3 to 4 times the measured value."}, "notes": ["The crystal is taken as perfectly ordered, and any mixing of its elements on one kind of site, as in a solid solution, would usually lower the conductivity, and greatly if their masses differ widely.", "The supercells' electrons are smeared by 0.2 eV, which weakens any anomaly that comes from the Fermi surface.", "Wavevectors q are in the reciprocal axes of the conventional cell.", "The remaining notes are on the crystal's structure and ground state.", "r²SCAN+U+rVV10 can choose the wrong magnetic order, or give one to a crystal that really has none."], "caution": "Some of these results are doubtful; see the notes after them.", "structure": {"cell": {"a": 6.794, "c": 5.929}, "sites": [["Rb", "2d", "1/3", "2/3", 0.257], ["Li", "1a", 0, 0, 0], ["Ni", "1b", 0, 0, 0.5], ["Cl", "6i", 0.1616, 0.8384, 0.7308]], "relaxed_in": "r²SCAN+U+rVV10 (U = 2.4 eV on Ni)", "starting_structure": "a calculated one, made by putting other elements into a structure from the Materials Project or the Crystallography Open Database and relaxing it with the learned potential PET-OMat"}, "values": {"conductivity_W_per_m_K": null}, "ground_state": {"method": "r²SCAN+U+rVV10", "program": "dft", "energy_above_hull_meV_per_atom": 44, "magnetic_order": "ferromagnetic", "kind_of_order_is_decided_in_this_method": false}, "notes_on_the_results": {"notes": ["The conductivity isn't settled, since in displacements as large as thermal motion's at 600 K the cubic forces are 37.4% of the harmonic ones, and we trust force constants of the lattice at rest only up to 30%. The fitted force constants give no imaginary phonon.", "Its phonons' widths are on average 22.2% of their frequencies, counting none as over 100%, where we trust this perturbation theory only up to 8%. The solution itself came to 0.53 W/(m K), as a mean over directions. That and the figures below may be far off, and count as no values. In our tests, crystals that were too anharmonic mostly came out at 0.4 to 0.9 times their measured conductivities, but CuI at 4 times. The force constants were fitted to the forces in 96 randomly displaced supercells, without the long-range forces of Born charges, which need a gap.", "By direction, the solution came to 0.46 W/(m K) in the plane of a and b, and 0.67 along c.", "The forces are those of the ferromagnetic state that was calculated, at 0 K. Heat that the spins carry is left out, and so is their scattering of phonons. That scattering would lower the lattice's part, above all where the spins are disordered. In r²SCAN+U+rVV10 the crystal has no gap, or one of under 0.1 eV. Heat that electrons carry, which is most of a good metal's, is left out, and so is their scattering of phonons. In our test, InAs, InSb and black phosphorus, whose calculated gaps are under 0.1 eV, came within 13% of their measured conductivities. Cu, TiC and θ-TaN came within 15% of the lattice's part in published calculations that have that scattering, but W was 4 times as high. Al was about 2 to 3.5 times as high as published even without it. TiN, HfN, TaC and NbC, which were checked for their high values, were 4 to 9 times as high as published lattice parts.", "The heat capacity is 1.72 MJ/(m³ K). In displacements as large as classical thermal motion's, the cubic forces are 37% of the harmonic ones. The strongest bonds set that figure, which says little of a loosely held atom. Over all the modes, most of which carry little heat, the phonons' widths are on average 22.2% of their frequencies. Four-phonon collisions make 30% of the scattering of those that carry the heat.", "Half of the heat is carried by phonons below 38 cm⁻¹, and nine tenths below 177, in a spectrum that reaches 355 and whose widest gap runs from 292 to 349. Half is carried by free paths of over 2.3 nm, in modes that hold 1.8% of the heat capacity. Half is carried by phonons that are faster than 1.9 km/s, and half by those that live longer than 1.2 ps. These medians follow whichever modes still carry the heat, so more scattering can raise them.", "By frequency, in steps of 25 cm⁻¹ from zero, the shares of the heat are 32, 27, 12, 6, 4, 4, 4, 3 and 4%, with 3% above 225. By branch, counted from the lowest at each wavevector, the first 6 carry 19, 21, 20, 3, 4 and 3%, and the other 24 together 29%.", "These are the 8 modes with the largest shares of the heat on this mesh of 891 wavevectors, each with its number of equivalent wavevectors, its frequency, speed and lifetime, and their joint share: branch 3 at q = (1/9, 0, 0), ×6, 23 cm⁻¹, 3.5 km/s, 6.2 ps, 5.6%; branch 2 at q = (1/9, 0, 1/11), ×6, 18 cm⁻¹, 2.5 km/s, 8.4 ps, 3.1%; branch 2 at q = (0, 1/9, 1/11), ×6, 19 cm⁻¹, 2.4 km/s, 6.9 ps, 2.5%; branch 2 at q = (1/9, 0, 0), ×6, 12 cm⁻¹, 1.9 km/s, 8.6 ps, 2.3%; branch 3 at q = (0, 0, 1/11), ×2, 19 cm⁻¹, 3.5 km/s, 9.0 ps, 2.3%; branch 3 at q = (0, 1/9, 1/11), ×6, 24 cm⁻¹, 3.0 km/s, 3.9 ps, 2.1%; branch 3 at q = (1/9, 1/9, 1/11), ×12, 38 cm⁻¹, 3.0 km/s, 2.0 ps, 1.8%; branch 3 at q = (1/9, 1/9, 0), ×6, 38 cm⁻¹, 3.2 km/s, 2.9 ps, 1.5%. The modes nearest Γ also stand for the longer waves that the mesh misses, so their shares, and those of the lowest frequencies, depend on the mesh. The four-phonon rates are sampled at random, so the lifetime and share of a mode that is scattered mostly that way can be far off.", "It would be 27% higher without four-phonon scattering, the same with one isotope of each element, and the same by relaxation times. Tunnelling between modes gives 43% of it, or 0.23 W/(m K), which is left out of the shares of the heat above. Our own correction for the longest sound waves, which phono3py's mesh samples poorly, gives 5% of the conductivity. In grains of 100 nm, whose walls scatter every phonon, it is 0.51 W/(m K), or 96% as much. That includes 0.23 W/(m K) of tunnelling, which was calculated again with the walls' scattering added to the modes' widths. Of the heat in those grains, tunnelling aside, half is carried below 39 cm⁻¹ and nine tenths below 181, and the lowest three branches carry 58%. With tunnelling, the conductivity within such a grain is 0.45 W/(m K) along a, 0.45 along b and 0.65 along c. Tunnelling isn't calculated again for the mean values without four-phonon scattering and with one isotope of each element, but is held at 0.23 W/(m K).", "By the fitted force constants, the lowest optical mode at Γ is 55 cm⁻¹, moving the atoms mostly along c, with 100% of its kinetic energy on Rb; and the lowest mode of the waves that double the cell, at M, is 27 cm⁻¹, moving the atoms mostly along c, with 68% of its kinetic energy on Cl and 20% on Ni. Under 40 cm⁻¹ the fit can be off by tens of cm⁻¹, and can hide a weak instability. A mode can be low because its atoms are heavy, so these shares needn't show which atom is held most loosely.", "At 600 K its phonons are strongly damped. Heat then also shifts their frequencies, which is left out, and can change the value by a third or more.", "A separate calculation of its harmonic spectrum, by frozen waves, found no imaginary mode at its own wavevectors.", "The remaining notes are on the crystal's structure and ground state.", "The magnetic order is undecided, since the lowest states are too close to rank with confidence.", "The crystal comes out as a metal with its U, which suits insulators: a U favours moments, and an order of charges or orbitals that would open a gap can be missed."]}, "run_times": {"this_property": ["Drawing of randomly displaced supercells: 1 s on 4 vCPUs (Intel Xeon).", "r²SCAN+U+rVV10 single point, 100 runs (spin-polarised): from 33 s (30 atoms, 3×3×3 k-mesh) to 3.6 min (50 atoms, 30 k-points) on 16 vCPUs (Intel Xeon), summing to 2.4 h.", "phono3py and FourPhonon, phonon Boltzmann transport with three-phonon scattering and randomly sampled four-phonon processes, after a fit of force constants to given forces (10 atoms, 891 three-phonon q-points): 3.4 min on 16 vCPUs (AMD EPYC).", "Together these used 40 vCPU-hours."]}}